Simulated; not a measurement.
{"formula": "CaIr2Al5", "space_group": "Immm", "property": "relaxed structure and formation energy", "method": {"name": "r²SCAN", "program": "dft", "known_error": "On alloys and other crystals with few anions or none in our tests, it missed measured formation enthalpies by 0.05 eV per atom and volumes by 1.5% on average. Its competing phases and elements may have used any of our builds. Put on one zero, their energies agreed within 0.13 meV per atom in nine of ten, but about one magnetic run in fifty ended in another state."}, "notes": ["A learned potential took the relaxation's first steps, and DFT finished it. No distortion of lower symmetry was looked for, except any that an order of spins or orbitals brings, so the crystal may be unstable against one.", "The values with spin–orbit coupling rest on a further run, with no atom moved. All the others leave it out.", "The hull is built from a list of measured and predicted phases of these elements, in the same method. Most of those were relaxed by a learned potential and then loosely by DFT, which in a few left the potential's cell as it was.", "In our tests the cohesive energies of 22 transition metals missed by 0.4 eV per atom on average, and a compound carries its elements' errors in proportion.", "The states at the Fermi level are averaged over about 0.1 eV.", "A label such as Al1 counts that element's sites, in the structure's order.", "The formation energy is relative to fcc Ca, fcc Ir and fcc Al.", "Our list of phases has no other structure of this formula, so none was compared."], "structure": {"cell": {"a": 3.892, "b": 7.383, "c": 10.03}, "sites": [["Ca", "2a", 0, 0, 0], ["Ir", "4j", 0.5, 0, 0.2603], ["Al", "2d", 0.5, 0, 0.5], ["Al", "8l", 0, 0.192, 0.3444]], "relaxed_in": "r²SCAN", "before_relaxation": {"source": "a calculated one from the Open Quantum Materials Database", "space_group": "Immm", "cell": {"a": 3.872, "b": 7.464, "c": 10.123}, "sites": [["Ca", "2a", 0, 0, 0], ["Ir", "4j", 0.5, 0, 0.26], ["Al", "2d", 0.5, 0, 0.5], ["Al", "8l", 0, 0.194, 0.3465]]}}, "values": {"formation_energy_eV_per_atom": -0.735, "energy_above_hull_meV_per_atom": 99, "cohesive_energy_eV_per_atom": 5.02, "band_gap_eV": 0.0, "states_at_fermi_level_per_eV_per_atom": 0.42, "unenhanced_sommerfeld_coefficient_mJ_per_K2_per_mol_of_atoms": 0.99, "density_g_per_cm3": 6.45, "volume_Å3_per_atom": 18.01, "magnetic_order": "none", "formation_energy_with_spin_orbit_eV_per_atom": -0.726, "band_gap_with_spin_orbit_eV": 0.0, "states_at_fermi_level_with_spin_orbit_per_eV_per_atom": 0.41, "dimensions_of_bonding": 3, "is_polar": false, "nearest_neighbours_Å": {"Ir–Al": 2.4, "Ca–Ir": 3.26}, "neighbours": {"Ca": "4 Ir at 3.26 Å, 14 Al (8 at 3.38, 2 at 3.69 and 4 at 3.73 Å) and 2 Ca at 3.89 Å", "Ir": "7 Al (1 at 2.40, 2 at 2.50 and 4 at 2.55 Å) and 2 Ca at 3.26 Å", "Al1": "2 Ir at 2.40 Å (180° apart), 8 Al at 2.87 Å and 2 Ca at 3.69 Å", "Al2": "3 Ir (1 at 2.50 and 2 at 2.55 Å), 6 Al at 2.83 to 3.12 Å and 2 Ca at 3.38 Å"}, "shortest_distances_of_other_pairs_Å": {"Ir–Ir": 3.89}, "lowest_mixture_of_other_formulas": [{"formula": "Ca2Ir3Al9", "space_group": "Cmcm", "share_of_atoms": 0.875, "formation_energy_eV_per_atom": -0.805}, {"formula": "IrAl", "space_group": "Pm-3m", "share_of_atoms": 0.125, "formation_energy_eV_per_atom": -1.037, "structure_is_from": "the Materials Project"}], "energy_above_that_mixture_meV_per_atom": 99}, "notes_on_the_results": {"notes": ["No lower state came from starting with parallel or opposed spins."]}, "run_times": {"relaxation_and_ground_state": ["The learned potential PET-MAD, first guess at the structure, which DFT may not use (8 atoms): 17 s on 4 vCPUs (AMD EPYC).", "r²SCAN single point, 6 runs (8 atoms): from 9 s (288 k-points, light settings) to 28 s (288 k-points, spin-polarised, light settings) on 4 vCPUs, summing to 90 s.", "r²SCAN single point, 4 runs (16 atoms, 144 k-points, spin-polarised, light settings): 11 to 29 s each on 16 vCPUs (Intel Xeon), summing to 66 s.", "r²SCAN relaxation, 2 runs (8 atoms): 9 s (288 k-points, 6 steps) and 17 s (640 k-points, 5 steps) on 16 vCPUs (Intel Xeon).", "r²SCAN single point with band energies (8 atoms, 320 k-points, bands at 286 k-points): 9 s on 16 vCPUs (AMD EPYC).", "r²SCAN single point with density of states (8 atoms, 135 k-points, 1,080-point k-mesh for the density of states): 21 s on 4 vCPUs (AMD EPYC).", "r²SCAN+SOC single point with density of states (8 atoms, 135 k-points, 1,080-point k-mesh for the density of states): 20 s on 16 vCPUs (Intel Xeon).", "Together these used 41 vCPU-minutes."]}}